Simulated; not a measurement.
{"material": "amorphous Ta₂O₅", "defect": "interstitial N", "method": "These results are calculated by density functional theory, in the hybrid HSE06 unless a key names another functional. The film is modelled by 6 periodic cells, with no surface, which were chosen from 8 for a low energy and a wide gap. First the learned potential PET-MAD-S 1.6 quenched them from the melt at about 70 K/ps, with springs to keep hot anions from pairing. r²SCAN then aged each by keeping whichever of over 100 local disturbances lowered it, and r²SCAN+rVV10 relaxed it to zero stress. Plain r²SCAN then relaxed its atoms once more. Each site is a random hollow of a cell. The film only relaxes about the defect, and isn't melted or annealed with it, so an impurity that was there during growth may be bonded otherwise. The search can move the defect by a bond or more, and to another place at each charge. Our plane-wave PAW DFT code relaxed each charge at fixed volume and spin, first in r²SCAN (500 eV) from distorted starts and from the neighbouring charges' structures, and then in HSE06 (450 eV) from the best of those, at Γ. Spin–orbit coupling and zero-point motion are left out. Charged cells have Kumagai and Oba's correction, and vertical levels that of Gake et al., both in our own code, with the film's dielectric constants from perturbation theory in r²SCAN, at Γ in one to three of its cells.", "known_error": "In our tests, mostly on vacancies, H and main-group guests in oxides and nitrides, a site's thermodynamic level in HSE06 moved by 0.05 eV in VASP at the same structures (root mean square), by 0.2 in a cell four times as large, and by 0.2 with 60% more starts, which moved a mean of six sites by 0.1. Most hardly moved, and a few by 1 eV or more. Those starts moved HSE06's vertical levels by 0.4 eV, and formation energies in both HSE06 and r²SCAN by 0.2, apart from two sites in Si₃N₄. Where we compared them, HSE06's gaps of such cells lay from about 1.5 eV under measured ones (SiO₂ and AlN) to about 1 over (Nb₂O₅), so whether a level near an edge is in a real film's gap isn't settled.", "check_against_measurements": "In HSE06, eleven vertical levels in amorphous oxides were 0.9 eV from measured absorption, photoemission and detrapping energies (root mean square), which misses our bar of 0.6, though an absorption also has the attraction that these leave out. The error in a change was 1.2 eV, against 2.1 for predicting none. HSE06's thermodynamic levels in two silicate glasses failed against redox potentials in melts: under 80% of pairs were in order, and changes were worse than predicting none. A melt compensates each charge and these cells don't, and the errors follow the defect's charge, by about 1 eV for each unit.", "definitions": "A level is the Fermi level at which two relaxed charges are equal in energy, whatever barrier lies between them. A vertical level keeps the atoms of its first charge, and has no attraction between electron and hole. Each method's edges are its own highest filled and lowest empty levels of the same cell with nothing added. They can be tail states, and they and the film's own traps can lie on the miscoordinated atoms that a fast quench leaves. U is the level at which a charge gains an electron less that at which it loses one. It is given only at sites where every carrier is on or beside the defect, so its mean needn't be the difference of the mean levels. A carrier counts as spread if under about half of it lies in a sphere of 15 atoms' volume. So small a cell can't hold a shallow, hydrogen-like state. A state with no unpaired electron is spin-restricted. Each method has its own state of each charge, which is the lowest that it found, except that one with a spread carrier has to be 0.7 eV lower to count, and one with a carrier trapped elsewhere 0.5 eV. Charges that weren't tried can be lower, as the film itself can trap further carriers. A bond is any contact within 0.45 Å of the covalent radii's sum that no third atom bridges at over 80°. Formation energies have the Fermi level at the method's own valence edge, and exchange atoms with N₂ molecules. They leave out what the glass itself gained, where undoing the defect shows a gain. An atom's spin or share is that in its Voronoi cell.", "charges_tried": ["+1", "0", "−1", "−2", "−3"], "site": "3 of 6", "place_angstrom": [9.64, 3.15, 4.3], "the_host_cells_atoms_by_number_of_bonds_in_r2scan": {"O": {"2": 53, "3": 22}, "Ta": {"5": 11, "6": 16, "7": 3}}, "structure_before_relaxing_made_from_the_r2scan_host": {"lattice_angstrom": [[11.624, -0.407, 0.183], [-0.397, 11.579, -0.076], [0.184, -0.077, 10.814]], "positions_angstrom": {"O1": [2.91, 5.74, 5.23], "O2": [9.47, 3.87, 9.41], "O3": [9.46, 6.57, 5.04], "O4": [4.05, 11.35, 11.11], "O5": [1.87, 8.79, 4.01], "O6": [4.8, 4.68, 3.79], "O7": [8.58, 9.22, 6.25], "O8": [9.9, 10.97, 2.96], "O9": [0.18, 5.49, 5.6], "O10": [2.19, 9.93, 1.69], "O11": [-0.23, 8.32, 6.18], "O12": [9.39, 3.57, 1.46], "O13": [-0.16, 4.14, 3.32], "O14": [2.23, 11.22, 5.72], "O15": [3.24, 1.93, 1.43], "O16": [4.48, 6.99, 6.96], "O17": [4.44, 8.81, 9.88], "O18": [5.48, 8.97, 5.09], "O19": [1.56, 3.87, 1.14], "O20": [4.92, 6.21, 9.63], "O21": [5.24, 0.93, 8.6], "O22": [9.74, 9.31, 0.92], "O23": [8.48, 1.84, 3.33], "O24": [10.16, 2.31, 7.24], "O25": [7.59, 8.34, 3.46], "O26": [4.18, 1.59, 3.75], "O27": [10.09, -0.37, 7.92], "O28": [4.41, 3.44, 9.27], "O29": [1.49, 6.33, 2.96], "O30": [11.2, 1.51, 1.53], "O31": [-0.09, 6.08, 8.19], "O32": [5.13, 4.33, 6.66], "O33": [-0.27, 8.4, 2.58], "O34": [5.94, 2.55, 2.35], "O35": [7.23, 10.84, 2.43], "O36": [6.73, 3.68, 8.77], "O37": [1.76, 13.21, -1.05], "O38": [2.32, 7.27, 9.05], "O39": [6.88, 7.98, 7.79], "O40": [6.9, 8.16, 10.64], "O41": [7.65, 4.67, 3.51], "O42": [7.25, 4.02, 0.59], "O43": [9.58, 0.05, 10.85], "O44": [4.47, 10.83, 3.06], "O45": [11.07, 4.9, 0.4], "O46": [9.02, 6.4, 2.07], "O47": [0.69, 7.58, 11.17], "O48": [9.08, 4.74, 6.98], "O49": [2.39, 8.75, 6.8], "O50": [6.99, 10.84, 4.9], "O51": [8.37, 1.56, 9.04], "O52": [4.29, 4.05, 0.85], "O53": [3.9, 2.04, 6.41], "O54": [9.53, 7.35, 7.84], "O55": [-0.35, 10.74, 5.89], "O56": [5.95, 5.96, 11.87], "O57": [0.88, 0.93, 7.91], "O58": [3.18, -1.08, 8.9], "O59": [7.08, 11.04, 7.51], "O60": [3.07, 7.34, 1.13], "O61": [5.25, 8.53, 2.11], "O62": [0.72, -0.31, 0.19], "O63": [7.61, 5.75, 9.79], "O64": [0.04, 9.92, 8.49], "O65": [0.96, 2.04, 5.49], "O66": [4.92, 9.73, 7.63], "O67": [6.52, 6.42, 5.03], "O68": [2.02, 0.41, 3.39], "O69": [6.92, -0.78, 10.13], "O70": [1.96, 4.55, 9.61], "O71": [7.03, 2.34, 6.74], "O72": [9.84, 0.5, 5.37], "O73": [8.9, 9.35, 9.11], "O74": [9.72, 6.78, 10.38], "O75": [2.49, 3.43, 3.85], "Ta76": [10.29, 7.63, 1.27], "Ta77": [10.3, 11.22, 1.13], "Ta78": [0.98, 6.12, 9.67], "Ta79": [8.75, 0.09, 3.91], "Ta80": [5.81, 4.73, 10.26], "Ta81": [4.82, 5.68, 5.52], "Ta82": [10.14, 9.24, 7.38], "Ta83": [10.43, 6.03, 6.7], "Ta84": [1.26, 9.54, 5.57], "Ta85": [11.37, 3.35, 1.74], "Ta86": [1.44, 5.05, 4.26], "Ta87": [9.15, 4.9, 10.83], "Ta88": [5.32, 2.56, 7.62], "Ta89": [5.12, -0.74, 9.55], "Ta90": [1.64, 8.18, 2.1], "Ta91": [2.95, 3.08, 10.59], "Ta92": [7.98, 7.63, 9.27], "Ta93": [4.91, 7.6, 0.51], "Ta94": [6.03, 9.7, 3.36], "Ta95": [8.53, -0.27, 9.2], "Ta96": [7.65, 3.27, 2.39], "Ta97": [1.54, -0.26, 9.19], "Ta98": [6.67, 9.5, 6.53], "Ta99": [4.18, 3.25, 2.73], "Ta100": [2.67, 1.37, 5.02], "Ta101": [3.47, 0.06, 2.2], "Ta102": [11.16, 0.83, 6.7], "Ta103": [8.04, 6.6, 3.88], "Ta104": [8.47, 3.08, 7.84], "Ta105": [3.69, 8.22, 8.07], "N106": [9.64, 3.15, 4.3]}}, "gap_in_hse06_ev": 4.79, "gap_in_r2scan_ev": 3.71, "levels": [{"charges": "+1/0", "above_valence_edge_in_hse06_ev": 2.52, "below_conduction_edge_in_hse06_ev": 2.28, "above_valence_edge_in_r2scan_ev": 1.81}, {"charges": "0/−1", "above_valence_edge_in_hse06_ev": 3.08, "below_conduction_edge_in_hse06_ev": 1.71, "above_valence_edge_in_r2scan_ev": 2.28}, {"charges": "−1/−2", "above_valence_edge_in_hse06_ev": 3.4, "below_conduction_edge_in_hse06_ev": 1.39, "above_valence_edge_in_r2scan_ev": 2.39, "notes_on_hse06": ["Here neither charge is the lowest anywhere in the gap."]}, {"charges": "−2/−3", "above_valence_edge_in_hse06_ev": 2.09, "below_conduction_edge_in_hse06_ev": 2.71, "above_valence_edge_in_r2scan_ev": 1.41}, {"charges": "−1/−3", "above_valence_edge_in_hse06_ev": 2.74, "below_conduction_edge_in_hse06_ev": 2.05, "above_valence_edge_in_r2scan_ev": 1.9}, {"charges": "0/−3", "above_valence_edge_in_hse06_ev": 2.86, "below_conduction_edge_in_hse06_ev": 1.94, "above_valence_edge_in_r2scan_ev": 2.03}], "vertical_levels": [{"from_charge": "+1", "to_charge": "0", "above_valence_edge_in_hse06_ev": 4.34, "below_conduction_edge_in_hse06_ev": 0.45}, {"from_charge": "0", "to_charge": "+1", "above_valence_edge_in_hse06_ev": 0.52, "below_conduction_edge_in_hse06_ev": 4.27}, {"from_charge": "0", "to_charge": "−1", "above_valence_edge_in_hse06_ev": 4.42, "below_conduction_edge_in_hse06_ev": 0.37}, {"from_charge": "−1", "to_charge": "0", "above_valence_edge_in_hse06_ev": 1.72, "below_conduction_edge_in_hse06_ev": 3.07}, {"from_charge": "−2", "to_charge": "−1", "above_valence_edge_in_hse06_ev": 0.92, "below_conduction_edge_in_hse06_ev": 3.87}, {"from_charge": "−2", "to_charge": "−3", "above_valence_edge_in_hse06_ev": 3.94, "below_conduction_edge_in_hse06_ev": 0.85}, {"from_charge": "−3", "to_charge": "−2", "above_valence_edge_in_hse06_ev": 0.73, "below_conduction_edge_in_hse06_ev": 4.06}], "u_by_charge_in_hse06_ev": {"0": 0.57, "−1": 0.32, "−2": -1.31}, "states_in_hse06": [{"charge": "+1", "unpaired_electrons": 2, "carriers": "on or beside the defect", "lowest_of_the_charges_tried_at_fermi_levels": "below 2.52 eV", "formation_energy_in_hse06_ev": 0.89, "formation_energy_in_r2scan_ev": 1.47, "correction_included_in_hse06_ev": 0.11, "bonds_of_the_added_N": "O at 1.22, Ta at 2.19 Å", "new_bonds_between_anions": ["O71–N106 at 1.22 Å"], "atoms_with_most_spin": [{"atom": "N106", "spin": 1.26}, {"atom": "O71", "spin": 0.51, "from_the_added_atom_angstrom": 1.2, "bonds": "N at 1.22, Ta at 2.13 Å"}], "unpaired_electrons_tried_in_either_method": [0, 2], "starts": {"HSE06": 1, "r²SCAN": 27}, "largest_force_ev_per_angstrom": 0.023, "relaxed_positions_of_atoms_that_moved_over_0.15_angstrom": {"O2": [9.61, 3.86, 9.6], "O24": [10.26, 2.37, 7.35], "O32": [5.22, 4.24, 6.56], "O36": [6.72, 3.55, 8.62], "O45": [11.07, 5.01, 0.51], "O48": [9.17, 4.82, 7.1], "O53": [3.64, 2.1, 6.51], "O71": [6.48, 1.92, 6.31], "Ta87": [9.13, 5.0, 10.96], "Ta88": [5.0, 2.57, 7.69], "Ta104": [8.68, 3.22, 8.06], "N106": [7.6, 2.4, 6.34]}}, {"charge": "0", "unpaired_electrons": 1, "carriers": "on or beside the defect", "lowest_of_the_charges_tried_at_fermi_levels": "above 2.52 eV and below 2.86 eV", "formation_energy_in_hse06_ev": 3.4, "formation_energy_in_r2scan_ev": 3.28, "bonds_of_the_added_N": "O at 1.29, Ta at 2.06, Ta at 2.11 Å", "new_bonds_between_anions": ["O48–N106 at 1.29 Å"], "atoms_with_most_spin": [{"atom": "N106", "spin": 0.56}, {"atom": "O48", "spin": 0.37, "from_the_added_atom_angstrom": 1.3, "bonds": "N at 1.29, Ta at 2.08 Å"}], "unpaired_electrons_tried_in_either_method": [1, 3], "starts": {"HSE06": 1, "r²SCAN": 32}, "largest_force_ev_per_angstrom": 0.045, "relaxed_positions_of_atoms_that_moved_over_0.15_angstrom": {"O41": [7.58, 4.74, 3.39], "O48": [8.43, 4.15, 6.04], "O71": [6.89, 2.12, 6.8], "Ta83": [10.61, 6.21, 6.68], "N106": [9.09, 4.78, 6.97]}}, {"charge": "−1", "unpaired_electrons": 0, "carriers": "on or beside the defect", "formation_energy_in_hse06_ev": 6.49, "formation_energy_in_r2scan_ev": 5.56, "correction_included_in_hse06_ev": 0.0, "bonds_of_the_added_N": "O at 1.36, Ta at 1.88, Ta at 2.05 Å", "new_bonds_between_anions": ["O48–N106 at 1.37 Å"], "other_minima": [{"uncorrected_energy_over_this_in_hse06_ev": 0.18, "unpaired_electrons": 0}], "unpaired_electrons_tried_in_either_method": [0, 2], "starts": {"HSE06": 2, "r²SCAN": 30}, "largest_force_ev_per_angstrom": 0.047, "relaxed_positions_of_atoms_that_moved_over_0.15_angstrom": {"O9": [0.31, 5.57, 5.58], "O41": [7.6, 4.75, 3.37], "O48": [8.3, 4.05, 6.05], "O71": [6.87, 2.1, 6.81], "N106": [9.2, 4.74, 6.82]}}, {"charge": "−2", "unpaired_electrons": 1, "carriers": "on or beside the defect", "formation_energy_in_hse06_ev": 9.88, "formation_energy_in_r2scan_ev": 7.94, "correction_included_in_hse06_ev": 0.12, "bonds_of_the_added_N": "Ta at 1.95, Ta at 1.97 Å", "atoms_with_most_spin": [{"atom": "N106", "spin": 0.78}, {"atom": "O23", "spin": 0.16, "from_the_added_atom_angstrom": 2.3, "bonds": "Ta at 1.98, Ta at 2.09, Ta at 2.32 Å"}], "other_minima": [{"uncorrected_energy_over_this_in_hse06_ev": 0.13, "unpaired_electrons": 1}], "unpaired_electrons_tried_in_either_method": [1], "starts": {"HSE06": 2, "r²SCAN": 24}, "largest_force_ev_per_angstrom": 0.032, "relaxed_positions_of_atoms_that_moved_over_0.15_angstrom": {"O12": [9.47, 3.76, 1.57], "O19": [1.64, 4.03, 1.17], "O22": [9.7, 9.44, 0.99], "O23": [8.87, 1.32, 2.13], "O25": [7.45, 8.16, 3.41], "O30": [11.34, 1.68, 1.34], "O41": [7.71, 4.65, 3.33], "O43": [9.54, 0.01, 10.7], "O57": [0.75, 0.97, 7.99], "O58": [3.08, -0.95, 9.0], "O62": [0.51, -0.2, 0.23], "O67": [6.6, 6.28, 5.09], "Ta77": [10.11, 11.48, 1.23], "Ta79": [8.65, 0.21, 3.89], "Ta96": [7.81, 2.98, 2.43], "Ta97": [1.4, -0.2, 9.28], "Ta103": [8.06, 6.45, 3.84], "N106": [8.05, 2.07, 4.15]}}, {"charge": "−3", "unpaired_electrons": 0, "lowest_of_the_charges_tried_at_fermi_levels": "above 2.86 eV", "formation_energy_in_hse06_ev": 11.97, "formation_energy_in_r2scan_ev": 9.36, "correction_included_in_hse06_ev": 0.38, "bonds_of_the_added_N": "Ta at 2.08, Ta at 2.12, Ta at 2.13, Ta at 2.29 Å", "other_minima": [{"uncorrected_energy_over_this_in_hse06_ev": 0.26, "unpaired_electrons": 0}], "unpaired_electrons_tried_in_either_method": [0], "starts": {"HSE06": 2, "r²SCAN": 16}, "largest_force_ev_per_angstrom": 0.024, "relaxed_positions_of_atoms_that_moved_over_0.15_angstrom": {"O6": [4.93, 4.49, 3.91], "O8": [9.6, 10.65, 3.09], "O12": [9.62, 3.8, 1.49], "O13": [-0.07, 3.88, 3.51], "O14": [2.22, 11.28, 5.86], "O19": [0.93, 3.47, 0.82], "O22": [9.96, 9.26, 0.98], "O23": [7.63, 1.95, 3.99], "O25": [7.49, 8.19, 3.39], "O28": [4.41, 3.39, 9.44], "O29": [1.59, 6.22, 2.92], "O30": [11.79, 0.9, 2.19], "O32": [5.15, 4.36, 6.82], "O33": [-0.23, 8.11, 2.58], "O34": [6.02, 2.54, 2.08], "O35": [7.07, 10.93, 2.44], "O36": [6.73, 3.62, 8.94], "O41": [7.93, 4.54, 3.4], "O43": [9.56, -0.12, 10.8], "O44": [4.41, 10.69, 3.13], "O45": [10.97, 5.53, 0.3], "O47": [0.9, 7.82, 11.1], "O52": [4.1, 4.14, 0.98], "O57": [0.73, 1.01, 7.99], "O62": [0.46, -0.21, 0.06], "O67": [6.56, 6.26, 4.97], "O68": [2.12, 0.31, 3.56], "O70": [2.03, 4.69, 9.77], "O71": [7.04, 2.4, 6.91], "O72": [9.92, 0.72, 5.19], "O74": [9.52, 6.98, 10.33], "Ta76": [10.45, 7.53, 1.14], "Ta77": [10.1, 11.23, 1.4], "Ta79": [8.62, 0.33, 3.85], "Ta80": [5.8, 4.67, 10.4], "Ta85": [11.12, 2.65, 2.14], "Ta88": [5.33, 2.58, 7.77], "Ta91": [2.81, 3.05, 10.73], "Ta96": [7.9, 2.97, 2.38], "Ta99": [4.37, 3.17, 2.73], "Ta103": [8.08, 6.45, 3.79], "N106": [9.35, 1.48, 2.21]}}]}